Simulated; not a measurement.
{"formula": "Mn3NpO6F2", "space_group": "C2/m", "property": "Mössbauer parameters", "of": {"nucleus": "237Np"}, "method": {"name": "r²SCAN", "program": "dft", "known_error": "In our tests its isomer shifts missed 6 measured ones by 6 mm/s on average, of a range of 92."}, "notes": ["The parameters are for atoms at rest. They are calculated with harder PAW data than usual. Velocities are for the γ ray of 59.54 keV. They are calculated without the U, on the structure and in the magnetic order that r²SCAN+U gave. The coupling is eQVzz, for the ground level's tabulated quadrupole moment Q of +3886 mb (Stone, IAEA, INDC(NDS)-0833, 2021).", "The isomer shift is against NpAl₂, from the density at the nucleus by a straight line that is fitted to the measured shifts of 6 sites. So few sites, of which only one is in a metal, make the known error itself unsure. The one of Np(VI) was missed by 16 mm/s when it was left out of the fit. We haven't compared this nucleus's calculated couplings with measured ones.", "Spin–orbit coupling is left out, which can move the gradients at and beside Np. In our tests it moved some heavy elements' by next to nothing, and Bi's in Bi₂Se₃ by over half.", "The gradients are those of the magnetic state, whose order, uneven filling of the orbitals or slight distortion can give a site a gradient or an asymmetry that the structure's symmetry forbids.", "The remaining notes are on the crystal's structure and ground state.", "The ground state's moments on neptunium are the spins alone, without the orbital moments that spin–orbit coupling brings. The real moments on neptunium, and their order, may be quite different, or they may vanish.", "In our tests on oxides, the gap in r²SCAN with a U missed measured ones by 0.5 eV on average, and was about as often too wide as too narrow.", "r²SCAN+U can choose the wrong magnetic order, or give one to a crystal that really has none."], "caution": "The crystal's structure or ground state is in some doubt; see the notes after the results.", "values": {"sites": {"Np": {"isomer_shift_mm_per_s": -53, "quadrupole_coupling_mm_per_s": null}}}, "structure": {"cell": {"a": 10.635, "b": 6.139, "c": 4.554, "beta": 94.79}, "sites": [["Mn", "2a", 0, 0, 0], ["Mn", "4f", 0.25, 0.25, 0.5], ["Np", "2d", 0, 0.5, 0.5], ["O", "4i", 0.3116, 0, 0.2998], ["O", "8j", 0.0852, 0.2577, 0.2766], ["F", "4i", 0.164, 0, 0.7595]], "relaxed_in": "r²SCAN+U (U = 1.7 eV on Mn and 1 eV on Np)", "starting_structure": "a calculated one from the Alexandria database"}, "ground_state": {"method": "r²SCAN+U", "program": "dft", "energy_above_hull_meV_per_atom": 98, "magnetic_order": "ferromagnetic"}, "notes_on_the_results": {"notes": ["At Np the calculation gives a quadrupole coupling eQVzz of −139.21 mm/s, from Vzz = −71.1 at 54° to its shortest bond (to O) and η = 0.97, with Vzz in 10²¹ V/m².", "No quadrupole coupling is given as a value, since the f shell may be partly filled, and this calculation can't be relied on for which of its orbitals are filled.", "No hyperfine field is given, since at Np it usually comes mostly from the 5f electrons' orbital moment, which needs spin–orbit coupling.", "The remaining notes are on the crystal's structure and ground state.", "The gap depends on the magnetic order: on the k-points of the final runs in r²SCAN+U, an order with opposed spins at +7.2 meV per Mn or Np atom has a gap about 0.4 eV wider than the given order's.", "The electrons with a U may settle in several states, and this is the lowest that a search found in this cell."]}, "run_times": {"this_property": ["r²SCAN single point (12 atoms, 72 k-points, spin-polarised): 45 s on 4 vCPUs (Intel Xeon).", "r²SCAN single point (12 atoms, 252 k-points, spin-polarised): 25 s on 16 vCPUs (Intel Xeon).", "r²SCAN single point with electric field gradients (12 atoms, 252 k-points, spin-polarised, 800 eV cutoff): 79 s on 16 vCPUs (Intel Xeon).", "Together these used 31 vCPU-minutes."]}}